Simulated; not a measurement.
{"formula": "BaMg2Ti2O7", "space_group": "Imm2", "property": "Seebeck coefficient against doping and temperature", "of": {"carriers": "electrons"}, "method": {"name": "Boltzmann equation at a constant relaxation time, on HSE06's bands with spin–orbit coupling, as our own script fitted them to its levels and r²SCAN's", "program": "The DFT code and BoltzTraP2 26.3.1", "known_error": "In our only tests with gaps over 1 eV in r²SCAN, on three oxides and TiCoSb, whose gaps reach 2.2 eV, it fell short of all 14 measured coefficients, typically by a third. Our checks add no k-points between the lines that a note describes, so a value can occasionally be off by several times what they show, above all where many bands cross near an edge, as in a supercell."}, "notes": ["Each mass is that of one parabolic band with as many electrons and the same conductivity or Seebeck coefficient.", "While one sign of carrier conducts, the coefficient depends on how the relaxation time changes with energy, and not on its length. The second set of values has scattering in proportion to the density of states, which in doped crystals missed measurements by more, nearly always falling short, and sometimes had the wrong sign.", "Doping only moves the Fermi level in the static crystal's bands, which is crude at 10²¹ per cm³. Phonon drag and polarons are left out, and whether the crystal can be so doped or so heated isn't calculated.", "The remaining notes are on the crystal's structure and ground state.", "The gap in r²SCAN is typically 20 to 30% too narrow, by our tests."], "caution": "Some of these results are doubtful; see the notes after them.", "structure": {"cell": {"a": 3.991, "b": 16.661, "c": 4.143}, "sites": [["Ba", "2a", 0, 0, 0], ["Mg", "4d", 0, 0.25, 0.4732], ["Ti", "4d", 0, 0.3839, 0.0185], ["O", "2b", 0, 0.5, 0.9703], ["O", "4d", 0, 0.1206, 0.473], ["O", "4d", 0, 0.2671, 0.9686], ["O", "4d", 0, 0.3793, 0.4537]], "relaxed_in": "r²SCAN", "starting_structure": "a calculated one from the Alexandria database"}, "values": {"net_doping_per_cm3": [1e+18, 1e+19, 1e+20, 1e+21], "seebeck_coefficient_microvolt_per_K": {"300 K": [-645, -447, -255, -93], "600 K": [-729, -531, -334, -145], "900 K": [-771, -573, -375, -181]}, "seebeck_coefficient_with_scattering_by_density_of_states_microvolt_per_K": {"300 K": [-585, -387, -200, -74], "600 K": [-697, -499, -305, -141], "900 K": [-751, -553, -356, -170]}, "seebeck_coefficient_by_axis_microvolt_per_K": {"a": {"300 K": [-655, -457, -264, -100], "600 K": [-737, -539, -341, -149], "900 K": [-772, -574, -375, -177]}, "b": {"300 K": [-594, -396, -202, -37], "600 K": [-665, -466, -269, -82], "900 K": [-710, -511, -314, -127]}, "c": {"300 K": [-608, -410, -216, -36], "600 K": [-686, -488, -291, -122], "900 K": [-800, -602, -408, -260]}}, "conductivity_over_relaxation_time_1e18_per_ohm_m_s": {"300 K": [0.014, 0.14, 1.3, 13], "600 K": [0.013, 0.13, 1.3, 12], "900 K": [0.012, 0.12, 1.2, 12]}, "conductivity_over_relaxation_time_by_axis_1e18_per_ohm_m_s": {"a": {"300 K": [0.033, 0.33, 3.3, 34], "600 K": [0.033, 0.33, 3.3, 33], "900 K": [0.032, 0.32, 3.2, 31]}, "b": {"300 K": [0.0036, 0.035, 0.32, 1.6], "600 K": [0.0021, 0.02, 0.19, 1.2], "900 K": [0.0014, 0.014, 0.14, 1.0]}, "c": {"300 K": [0.0044, 0.043, 0.41, 2.3], "600 K": [0.0028, 0.028, 0.27, 1.9], "900 K": [0.0025, 0.025, 0.24, 2.3]}}, "fermi_level_above_the_conduction_band_bottom_eV": {"300 K": [-0.12, -0.07, 0.0, 0.1], "600 K": [-0.31, -0.19, -0.07, 0.09], "900 K": [-0.51, -0.33, -0.15, 0.06]}, "conductivity_mass_in_electron_masses": {"300 K": [2.1, 2.1, 2.1, 2.2], "600 K": [2.2, 2.2, 2.2, 2.4], "900 K": [2.4, 2.4, 2.4, 2.4]}, "seebeck_mass_in_electron_masses": {"300 K": [3.2, 3.2, 3.3, 3.3], "600 K": [3.1, 3.1, 3.1, 2.9], "900 K": [2.9, 2.9, 2.9, 2.7]}, "highest_power_factor_over_relaxation_time_1e10_W_per_m_K2_s": {"300 K": 12, "600 K": 26, "900 K": 38}, "doping_at_that_power_factor_per_cm3": {"300 K": 5e+20, "600 K": 8e+20, "900 K": 1e+21}, "seebeck_coefficient_at_that_power_factor_microvolt_per_K": {"300 K": -138, "600 K": -164, "900 K": -181}, "gap_of_these_bands_eV": 3.84}, "ground_state": {"method": "r²SCAN", "program": "dft", "energy_above_hull_meV_per_atom": 28, "magnetic_order": "none"}, "notes_on_the_results": {"notes": ["The bands are r²SCAN's, corrected by a fit to HSE06's own levels at 54 k-points. Near the edges the fit misses a point that is left out of it by about 4 meV, on average.", "The bands have a gap of 3.84 eV, against a gap of 2.69 eV in r²SCAN with spin–orbit coupling.", "Within 0.3 eV of their bottom, the conduction bands have minima at the zone-boundary point k = (0, 1, 0) (one valley). Here k is in the reciprocal axes of the conventional cell. Valleys with a barrier of under 15 meV between them count as one. Where two bands cross, the interpolation can make the crossing look like a valley.", "The sums count the calculated bands' states within 1.2 eV of the band edges, with BoltzTraP2's limit on the Fermi function's argument (fd._FD_XMAX) set to 60. For the second set, our script finds the mean squared velocity at each energy in bins of 0.005 meV, on up to eight randomly shifted k-meshes.", "BoltzTraP2 interpolated the bands from 441 k-points that symmetry leaves distinct, and misses further points near the edges by about 1 meV. The crystal's lattice planes lie up to 8.3 Å apart, so each k-point near a band edge was put on a line of 16 across the zone, at right angles to those planes. As a check, the sums were repeated with lines of half as many, and with a Fourier series that is smoother from one line to the next, each time with other random shifts. That changes the given tables of Seebeck coefficients and conductivities by 1% or less, with a coefficient's size taken as at least 86 μV/K and at most 500.", "The values without an axis are for grains of all orientations side by side. It can conduct under 5% as well along b as it does at best, so the coefficient there is of little use.", "The highest power factor is sought among the dopings of 10¹⁷ to 10²¹ per cm³ that give the coefficient the carriers' own sign, and leave the Fermi level within 0.5 eV of the gap. At 900 K it is still rising at one of those limits."]}, "run_times": {"this_property": ["r²SCAN+SOC single point with band energies, 4 runs (12 atoms, 64 k-points): from 8 s (bands at 9 k-points) to 25 s (bands at 84 k-points) on 16 vCPUs (AMD EPYC), summing to 66 s.", "Gaussian-process model of a hybrid's correction to the bands, 3 runs: 2 to 3 s each on 4 vCPUs (AMD EPYC), summing to 7 s.", "HSE06+SOC single point with band energies, 2 runs (12 atoms, 25 k-points, light settings): 82 s (bands at 20 k-points) and 92 s (bands at 25 k-points) on 16 vCPUs (AMD EPYC).", "r²SCAN+SOC single point with band energies, 2 runs (12 atoms, 64 k-points): 36 s (bands at 133 k-points) and 40 s (bands at 134 k-points) on 16 vCPUs (Intel Xeon).", "BoltzTraP2, band interpolation and Boltzmann transport, 3 runs (12 atoms, 20 bands): from 18 s (231 irreducible k-points) to 24 s (441 irreducible k-points) on 4 vCPUs (AMD EPYC), summing to 65 s.", "BoltzTraP2, band interpolation and search for valleys (12 atoms, 20 bands, 180 irreducible k-points): 1 s on 4 vCPUs (AMD EPYC).", "Together these used 89 vCPU-minutes."]}}